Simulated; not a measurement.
{"formula": "PbCrO3", "space_group": "Pm-3m", "property": "plasma frequency and Fermi velocity", "method": {"name": "r²SCAN+U (U = 1 eV on Cr)", "program": "The DFT code and BoltzTraP2 26.3.1", "known_error": "In our tests on 28 metals, its plasma frequencies missed the measured ones by 13% in the median and were mostly too high, most of all in the magnets Fe and FeSn, at 1.7 and 2.6 times the measured."}, "notes": ["BoltzTraP2 interpolated the bands from 140 irreducible k-points. The sums over the Fermi surface are at 300 K, without spin–orbit coupling. The plasma frequency is Drude's, unscreened. All electrons are taken to have one mean free path λ, which isn't calculated. Correlations that make electrons heavier are left out.", "These figures depend on the U, and this method can leave a real Mott insulator metallic.", "These are the figures of the magnetic order that is given, and can change much with that order.", "The remaining notes are on the crystal's structure and ground state.", "r²SCAN+U can choose the wrong magnetic order, or give one to a crystal that really has none."], "caution": "The crystal's structure or ground state is in some doubt; see the notes after the results.", "values": {"plasma_frequency_eV": 2.65, "rms_fermi_velocity_1e5_m_per_s": 2.39, "resistivity_times_mean_free_path_1e-16_ohm_m2": 19.4, "spin_polarisation_of_current_percent": 100}, "structure": {"cell": {"a": 3.854}, "sites": [["Pb", "1a", 0, 0, 0], ["Cr", "1b", 0.5, 0.5, 0.5], ["O", "3c", 0, 0.5, 0.5]], "relaxed_in": "r²SCAN+U (U = 1 eV on Cr)", "starting_structure": "a calculated one from the Materials Project"}, "ground_state": {"method": "r²SCAN+U", "program": "dft", "energy_above_hull_meV_per_atom": 137, "magnetic_order": "ferromagnetic"}, "notes_on_the_results": {"notes": ["The mean plasma frequency is 2.65 eV for the majority spin and 0.01 eV for the minority spin, which add in squares. In these sums the two spins have 0.54 and 0.00 states per eV and atom. With one relaxation time, the current's spin polarisation is 100%, in favour of the majority spin.", "The remaining notes are on the crystal's structure and ground state.", "The Cr ions lie on a symmetry axis and, by a rough count from the net moment, may have their d level partly filled. Uniform strains that split it led to no clearly lower state, but no run started from a Jahn–Teller distortion that alternates from ion to ion. So r²SCAN+U could have missed a gap that needs such a distortion, or an order of the orbitals or charges.", "The crystal comes out as a metal with its U, which suits insulators: a U favours moments, and an order of charges or orbitals that would open a gap can be missed."]}, "run_times": {"this_property": ["r²SCAN+U single point with band energies, 2 runs (5 atoms, 2,048 k-points, spin-polarised): 13 s (bands at 60 k-points) and 16 s (bands at 140 k-points) on 4 vCPUs (AMD EPYC).", "r²SCAN+U single point with band energies (5 atoms, 2,048 k-points, bands at 320 k-points, spin-polarised): 13 s on 16 vCPUs (AMD EPYC).", "BoltzTraP2, band interpolation and Boltzmann transport, 2 runs (5 atoms, 4 bands): 5 s (60 irreducible k-points) and 5 s (140 irreducible k-points) on 4 vCPUs (AMD EPYC).", "Together these used 6.1 vCPU-minutes."]}}